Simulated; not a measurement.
{"material": "amorphous SiO₂/largely crystalline HfO₂ with an oxide layer of Ge, at 10.9×10¹⁴ cations/cm²", "family": "thinner and thicker dipole layers between amorphous silica and largely crystalline hafnia", "design": {"dopant": "Ge", "codopant": null, "share": 50, "cations": 12}, "added_cations_1e14_per_cm2": {"Ge": 10.88}, "method": "Learned potentials made this structure. NEP89 quenched the two films, and PET-MAD relaxed them, and then, with every mass set to 25 u, melted the middle of the stack at 5000 K, held it at 3200 K for 4.5 ps, cooled it to 1400 K in 9 ps and then to 100 K, and relaxed it. r²SCAN at 500 eV (PAW, Γ point, dipole correction) then relaxed it for up to 12 steps, towards 0.12 eV/Å. Atoms tagged 0 stayed where the potentials put them, and those tagged 2 moved as one body. The undoped stacks' and crystalline oxides' values were calculated beforehand in the DFT code, with the same PAW files. A threshold shift is the vacuum step of a blank, which is the same stack with a layer of HfO₂, less this stack's. The blank's layer has as many cations as this one. What HSE06 adds to the blank is taken from a blank with eight. No cell was tested for whether bonds still join the silica to the hafnia.", "check_against_measurements": "At this dose the method failed its check. With La, Al and Y, mean shifts from the blank were 0.37 V off, where predicting no shift gives 0.29, though the three came out in the measured order. From the stack with no layer, which wasn't the check's zero, they were 0.20 V off. The measured values were interpolated or scaled from other doses, and the other elements and quantities are unchecked at this one. No measured shift was compared for Ge.", "limits": "There is no silicon channel, gate metal or fixed charge, and the layer was put at the interface by hand. The potentials have no explicit long-range electrostatics. PET-MAD's energies favour large dipoles more than r²SCAN's do, so it probably exaggerates differences between layers. The slab's free faces can set its gap. The melt's height is fixed by an assumed volume for each oxide, which the added thickness mostly repeats.", "note": "This is one small glass. Its step scatters from glass to glass by 0.6 to 1.2 V, depending on the layer, so only the mean of many is a prediction. A state's shares are as the DFT code divides it among the atoms, and another division would give other shares.", "zero_of_the_shifts": "The blank only adds HfO₂ to HfO₂, which should shift nothing, yet its vacuum step lies 0.41 ± 0.05 V from that of the stack with no layer, for an unknown cause. So the zero of these shifts is unsure by about that much, and those from the blank were mostly more negative than the measured ones. This layer's mean shift is negative from the blank and positive from the stack with no layer, so the calculation doesn't show which way it moves a threshold.", "threshold_shift_of_all_cells_V": {"mean": -0.323, "standard_error": 0.074, "cells": 127, "mean_from_the_stack_with_no_layer": 0.088}, "r2SCAN": {"vacuum_step_hafnia_less_silica_eV": -1.212, "slab_gap_eV": 3.707, "highest_filled_state_shares": {"Si": 0.0, "O": 0.95, "Hf": 0.05, "Ge": 0.0}, "lowest_empty_state_shares": {"Si": 0.01, "O": 0.56, "Hf": 0.12, "Ge": 0.31}, "threshold_shift_V": -0.64, "largest_force_left_eV_per_angstrom": 0.094, "dopants": {"Ge": {"effective_coordination_number": 3.9, "oxygen_bond_angstrom": 1.764, "share_of_its_oxygens_on_Si": 0.14, "share_of_its_oxygens_on_Hf": 0.65}}, "Si_O_Si_bridges": 44, "oxygens_on_one_Si": 8, "O_O_bonds": 1}, "structure_from_the_learned_potentials": {"cell_angstrom": [10.5, 10.5, 30.0], "elements": "Si O O O O O O Si O Si O O Si O Si Si O O O O O O O Si O Si Si Si O Si O O Si O Si O O O Si Si O O O O O O Si Si O O O O O O Si Si O O O O O Si Si O O O O Si O Si O Si Hf O O Hf O O Hf Hf Hf O O Hf O O Hf O O O O O O Hf Hf O O Hf O O O O O O O O Hf O O Hf O O Hf Hf O O Hf O O O O O O Hf O Hf O O O Hf O O O Hf Hf Hf Hf O O O O O Hf Hf Ge O O Ge Ge O O O O O O Ge O O O O Ge O O O O O O O Ge O Ge O Ge Ge O Ge Ge Ge O O", "tags": "111010101010111010011001010101100011111010010110000111001101001101000001211112221112221121212212111211121112221221221211222121111212212121212222111111111111111111111111111111111111", "positions_angstrom": [[6.694, 4.066, 11.447], [2.088, 10.431, 10.989], [6.151, 6.972, 18.087], [4.388, 4.452, 5.936], [4.544, 4.761, 8.506], [7.135, 4.186, 5.869], [2.258, 2.484, 11.676], [8.097, 5.47, 6.245], [6.716, 2.529, 11.966], [2.338, 1.19, 5.681], [6.356, 1.27, 9.695], [5.652, 2.505, 7.314], [5.671, 7.447, 9.483], [7.058, 6.657, 9.649], [10.141, 4.627, 12.97], [0.326, 8.301, 8.306], [8.237, 8.329, 11.564], [5.387, 7.601, 7.914], [7.51, 8.94, 6.847], [5.877, 8.798, 10.346], [2.699, 8.194, 12.102], [2.685, 3.723, 7.649], [7.8, 0.941, 7.438], [1.514, 3.619, 10.76], [9.202, 10.196, 5.292], [6.079, 1.192, 11.307], [0.176, 9.542, 5.623], [4.167, 5.101, 10.087], [9.549, 5.746, 5.544], [3.044, 1.242, 10.96], [9.433, 6.226, 10.257], [5.148, 8.707, 5.652], [6.307, 1.23, 8.085], [0.181, 9.492, 7.238], [1.708, 8.844, 10.946], [6.944, 5.304, 12.48], [9.48, 8.485, 9.18], [4.451, 6.68, 10.229], [8.204, 5.543, 9.412], [5.132, 10.328, 5.908], [8.891, 3.626, 13.21], [1.743, 5.409, 5.708], [5.978, 4.854, 8.15], [2.623, 4.767, 10.372], [0.517, 6.892, 7.515], [3.356, 1.708, 9.416], [6.15, 6.333, 13.448], [0.481, 6.482, 5.941], [0.49, 7.967, 5.156], [2.345, 2.781, 5.223], [3.814, 0.568, 5.363], [6.123, 7.863, 12.881], [1.628, 8.434, 9.344], [0.738, 8.523, 14.131], [2.765, 4.144, 6.078], [6.256, 7.944, 6.583], [7.762, 4.206, 10.225], [6.766, 10.43, 12.072], [8.501, 5.274, 7.82], [5.144, 4.203, 10.973], [6.557, 0.323, 5.246], [7.849, 10.387, 6.176], [6.73, 8.851, 11.737], [0.239, 8.368, 11.451], [1.267, 0.123, 5.051], [1.057, 2.844, 9.389], [5.297, 0.058, 7.534], [2.272, 2.344, 8.394], [1.971, 1.234, 7.264], [5.749, 4.013, 6.76], [7.004, 6.656, 5.965], [9.444, 7.811, 10.659], [10.029, 2.202, 24.514], [4.858, 0.475, 20.651], [10.304, 0.33, 19.95], [0.653, 5.908, 20.765], [8.394, 6.498, 17.046], [3.631, 3.951, 24.94], [2.189, 7.449, 23.419], [4.78, 5.699, 24.506], [9.762, 7.468, 14.733], [3.212, 4.038, 18.439], [3.356, 7.18, 17.692], [10.027, 5.701, 24.522], [6.029, 5.7, 22.922], [6.071, 0.449, 24.888], [0.249, 2.219, 20.674], [2.128, 4.376, 21.098], [8.88, 7.452, 24.949], [8.525, 8.976, 15.014], [8.883, 0.458, 24.948], [2.038, 0.117, 21.345], [8.88, 3.95, 24.944], [4.778, 9.196, 24.512], [0.652, 9.097, 20.869], [0.779, 9.194, 22.937], [4.459, 8.602, 19.876], [0.156, 10.414, 17.918], [2.811, 7.055, 14.97], [0.822, 3.953, 24.887], [7.248, 7.645, 20.824], [8.692, 2.372, 20.037], [7.107, 3.994, 21.251], [3.307, 9.198, 23.125], [4.422, 5.872, 20.113], [8.76, 5.389, 19.175], [1.49, 7.672, 17.507], [8.558, 2.202, 23.125], [0.823, 0.451, 24.887], [7.444, 7.451, 23.415], [9.071, 3.846, 16.032], [3.631, 7.449, 24.939], [10.03, 9.2, 24.524], [10.005, 4.97, 17.359], [8.558, 9.203, 23.138], [3.303, 5.7, 23.123], [8.286, 7.553, 19.048], [0.786, 2.2, 22.931], [4.647, 3.096, 20.688], [0.224, 3.372, 18.799], [0.777, 5.704, 22.935], [3.31, 2.198, 23.13], [6.072, 3.956, 24.887], [6.332, 2.071, 20.658], [3.632, 0.447, 24.943], [6.134, 9.301, 20.845], [0.868, 6.093, 18.74], [0.316, 6.541, 16.22], [6.337, 1.686, 18.664], [7.445, 0.452, 23.42], [9.823, 7.537, 20.573], [8.556, 5.702, 23.134], [6.071, 7.446, 24.883], [3.063, 0.548, 15.985], [7.442, 3.952, 23.415], [3.196, 0.198, 19.658], [4.778, 2.199, 24.519], [6.654, 4.269, 17.388], [6.032, 2.206, 22.936], [8.435, 1.302, 14.438], [0.821, 7.452, 24.897], [6.032, 9.195, 22.93], [2.193, 3.949, 23.414], [2.194, 0.448, 23.416], [3.582, 5.476, 14.807], [1.323, 3.912, 16.64], [1.846, 7.448, 21.288], [8.164, 0.051, 15.609], [5.515, 3.465, 16.281], [1.504, 9.521, 16.599], [4.788, 5.162, 16.118], [0.274, 4.295, 11.513], [6.857, 6.382, 14.944], [4.275, 10.469, 17.796], [4.493, 1.025, 11.616], [8.248, 3.018, 14.708], [3.344, 9.757, 14.512], [0.806, 4.318, 14.028], [4.624, 5.789, 13.45], [10.036, 4.181, 21.27], [6.075, 0.163, 17.894], [9.146, 0.588, 16.954], [2.109, 2.007, 19.775], [2.124, 1.873, 14.822], [4.315, 2.253, 16.308], [9.666, 6.15, 13.269], [9.894, 8.545, 18.155], [1.788, 1.292, 17.504], [6.704, 5.934, 16.688], [6.509, 3.26, 14.841], [3.63, 4.317, 20.134], [6.501, 0.06, 16.205], [4.544, 7.126, 18.932], [1.849, 2.976, 18.153], [6.983, 9.42, 18.854], [8.547, 4.087, 20.321], [2.016, 3.584, 15.004], [2.459, 8.412, 13.849], [1.779, 9.204, 19.137], [7.316, 0.38, 21.341]]}, "structure_after_r2SCAN": {"cell_angstrom": [10.5, 10.5, 30.0], "elements": "Si O O O O O O Si O Si O O Si O Si Si O O O O O O O Si O Si Si Si O Si O O Si O Si O O O Si Si O O O O O O Si Si O O O O O O Si Si O O O O O Si Si O O O O Si O Si O Si Hf O O Hf O O Hf Hf Hf O O Hf O O Hf O O O O O O Hf Hf O O Hf O O O O O O O O Hf O O Hf O O Hf Hf O O Hf O O O O O O Hf O Hf O O O Hf O O O Hf Hf Hf Hf O O O O O Hf Hf Ge O O Ge Ge O O O O O O Ge O O O O Ge O O O O O O O Ge O Ge O Ge Ge O Ge Ge Ge O O", "tags": "111010101010111010011001010101100011111010010110000111001101001101000001211112221112221121212212111211121112221221221211222121111212212121212222111111111111111111111111111111111111", "positions_angstrom": [[6.762, 4.029, 11.407], [2.177, 10.35, 11.028], [6.462, 6.789, 17.991], [4.388, 4.452, 5.936], [4.547, 4.735, 8.496], [7.135, 4.186, 5.869], [2.234, 2.424, 11.654], [8.097, 5.47, 6.245], [6.773, 2.505, 11.95], [2.338, 1.19, 5.681], [6.364, 1.258, 9.692], [5.652, 2.505, 7.314], [5.683, 7.429, 9.48], [7.072, 6.641, 9.644], [10.242, 4.513, 12.936], [0.326, 8.301, 8.306], [8.249, 8.322, 11.544], [5.387, 7.601, 7.914], [7.51, 8.94, 6.847], [5.882, 8.78, 10.344], [2.68, 8.027, 12.079], [2.685, 3.723, 7.649], [7.8, 0.941, 7.438], [1.536, 3.577, 10.73], [9.202, 10.196, 5.292], [6.103, 1.18, 11.305], [0.176, 9.542, 5.623], [4.203, 5.067, 10.083], [9.549, 5.746, 5.544], [3.066, 1.201, 10.958], [9.457, 6.231, 10.252], [5.148, 8.707, 5.652], [6.307, 1.23, 8.085], [0.181, 9.492, 7.238], [1.733, 8.782, 10.952], [7.055, 5.264, 12.427], [9.483, 8.492, 9.176], [4.474, 6.646, 10.224], [8.232, 5.543, 9.41], [5.132, 10.328, 5.908], [9.019, 3.485, 13.144], [1.743, 5.409, 5.708], [5.978, 4.854, 8.15], [2.673, 4.699, 10.377], [0.517, 6.892, 7.515], [3.349, 1.686, 9.413], [6.26, 6.293, 13.388], [0.481, 6.482, 5.941], [0.49, 7.967, 5.156], [2.345, 2.781, 5.223], [3.814, 0.568, 5.363], [6.167, 7.825, 12.861], [1.629, 8.413, 9.342], [0.794, 8.272, 14.207], [2.765, 4.144, 6.078], [6.256, 7.944, 6.583], [7.817, 4.175, 10.181], [6.77, 10.412, 12.071], [8.501, 5.274, 7.82], [5.212, 4.184, 10.947], [6.557, 0.323, 5.246], [7.849, 10.387, 6.176], [6.747, 8.838, 11.728], [0.245, 8.378, 11.457], [1.267, 0.123, 5.051], [1.047, 2.825, 9.366], [5.297, 0.058, 7.534], [2.272, 2.344, 8.394], [1.971, 1.234, 7.264], [5.749, 4.013, 6.76], [7.004, 6.656, 5.965], [9.461, 7.816, 10.653], [10.376, 1.99, 24.352], [5.221, 0.274, 20.496], [10.63, 0.121, 19.798], [1.007, 5.699, 20.598], [8.668, 6.319, 16.81], [3.978, 3.739, 24.779], [2.535, 7.238, 23.257], [5.126, 5.487, 24.345], [9.782, 7.216, 14.83], [3.541, 3.838, 18.281], [3.695, 6.975, 17.578], [10.374, 5.49, 24.361], [6.376, 5.488, 22.76], [6.418, 0.237, 24.727], [0.605, 2.019, 20.493], [2.454, 4.12, 20.935], [9.226, 7.241, 24.788], [8.619, 8.793, 14.89], [9.229, 0.246, 24.787], [2.371, -0.1, 21.192], [9.227, 3.738, 24.783], [5.124, 8.985, 24.351], [0.974, 8.879, 20.72], [1.125, 8.983, 22.776], [4.77, 8.402, 19.772], [0.448, 10.201, 17.762], [2.97, 6.929, 15.019], [1.169, 3.741, 24.726], [7.606, 7.462, 20.658], [9.04, 2.176, 19.849], [7.451, 3.788, 21.088], [3.653, 8.986, 22.963], [4.723, 5.665, 20.003], [9.065, 5.19, 18.986], [1.83, 7.438, 17.285], [8.905, 1.991, 22.964], [1.169, 0.24, 24.726], [7.791, 7.24, 23.254], [9.324, 3.622, 15.948], [3.977, 7.238, 24.778], [10.376, 8.989, 24.363], [10.333, 4.731, 17.232], [8.904, 8.992, 22.976], [3.65, 5.488, 22.962], [8.613, 7.348, 18.887], [1.132, 1.989, 22.77], [4.988, 2.894, 20.538], [0.597, 3.188, 18.686], [1.124, 5.493, 22.774], [3.656, 1.987, 22.969], [6.418, 3.745, 24.726], [6.673, 1.874, 20.492], [3.978, 0.236, 24.782], [6.488, 9.114, 20.689], [1.214, 5.893, 18.589], [0.579, 6.27, 16.116], [6.624, 1.521, 18.494], [7.792, 0.241, 23.259], [10.167, 7.32, 20.39], [8.903, 5.491, 22.973], [6.417, 7.234, 24.722], [3.306, 0.39, 15.836], [7.789, 3.741, 23.254], [3.549, -0.099, 19.545], [5.124, 1.988, 24.358], [6.9, 4.122, 17.308], [6.378, 1.994, 22.775], [8.714, 1.131, 14.324], [1.168, 7.24, 24.735], [6.378, 8.984, 22.769], [2.54, 3.738, 23.253], [2.541, 0.237, 23.255], [3.77, 5.349, 14.788], [1.613, 3.716, 16.493], [2.18, 7.242, 21.132], [8.389, -0.118, 15.477], [5.739, 3.279, 16.255], [1.83, 9.327, 16.48], [5.022, 4.982, 16.031], [0.31, 4.298, 11.444], [7.008, 6.309, 14.861], [4.536, 10.271, 17.65], [4.518, 1.053, 11.623], [8.455, 2.824, 14.644], [3.455, 9.583, 14.358], [0.969, 4.151, 13.91], [4.742, 5.726, 13.399], [10.362, 3.986, 21.106], [6.337, -0.011, 17.744], [9.403, 0.341, 16.823], [2.464, 1.724, 19.535], [2.501, 1.758, 14.586], [4.522, 2.091, 16.292], [9.735, 6.0, 13.304], [10.183, 8.318, 17.938], [1.953, 1.144, 17.217], [6.938, 5.765, 16.572], [6.722, 3.049, 14.813], [3.96, 4.096, 19.975], [6.722, -0.04, 16.047], [4.854, 6.922, 18.833], [2.191, 2.756, 17.975], [7.269, 9.248, 18.681], [8.884, 3.888, 20.149], [2.246, 3.446, 14.825], [2.49, 8.238, 13.836], [2.069, 8.968, 18.978], [7.67, 0.184, 21.177]]}, "run_times": ["melt and quench of 2 cells with the learned potential PET-MAD, 64 runs (180 atoms): 3,212 to 9,440 s each on 4 vCPUs (AMD EPYC, Intel Xeon).", "r²SCAN relaxation, 128 runs (180 atoms): 86 to 940 s each on 16 vCPUs (AMD EPYC, Intel Xeon).", "HSE06 single point, 4 runs (180 atoms): 495 to 1,134 s each on 16 vCPUs (AMD EPYC)."]}